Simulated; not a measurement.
{"formula": "AgMo6Te6", "space_group": "C2/m", "property": "relaxed structure and formation energy", "method": {"name": "r²SCAN+rVV10", "program": "dft", "known_error": "On layered crystals in our tests, it missed measured formation enthalpies by 0.08 eV per atom and volumes by 1.9% on average. Its competing phases and elements may have used any of our builds. Put on one zero, their energies agreed within 0.13 meV per atom in nine of ten, but about one magnetic run in fifty ended in another state."}, "notes": ["The values with spin–orbit coupling rest on a further run, with no atom moved. All the others leave it out.", "The hull is built from a list of measured and predicted phases of these elements, in the same method. Most of those were relaxed by a learned potential and then loosely by DFT, which in a few left the potential's cell as it was.", "In our tests the cohesive energies of 22 transition metals missed by 0.4 eV per atom on average, and a compound carries its elements' errors in proportion.", "The states at the Fermi level are averaged over about 0.1 eV.", "A label such as Mo1 counts that element's sites, in the structure's order.", "The formation energy is relative to fcc Ag, bcc Mo and trigonal Te.", "Our list of phases has no other structure of this formula, so none was compared."], "values": {"formation_energy_eV_per_atom": -0.243, "energy_above_hull_meV_per_atom": 0, "cohesive_energy_eV_per_atom": 4.41, "band_gap_eV": 0.0, "states_at_fermi_level_per_eV_per_atom": 0.28, "unenhanced_sommerfeld_coefficient_mJ_per_K2_per_mol_of_atoms": 0.65, "density_g_per_cm3": 7.38, "volume_Å3_per_atom": 25.08, "magnetic_order": "none", "formation_energy_with_spin_orbit_eV_per_atom": -0.235, "band_gap_with_spin_orbit_eV": 0.0, "states_at_fermi_level_with_spin_orbit_per_eV_per_atom": 0.29, "dimensions_of_bonding": 2, "is_polar": false, "nearest_neighbours_Å": {"Mo–Mo": 2.63, "Mo–Te": 2.79, "Ag–Te": 2.88}, "neighbours": {"Ag": "6 Te (2 at 2.88 and 4 at 3.08 Å) and 2 Mo at 3.21 Å [AgTe₆ octahedron, angles 84 to 96°]", "Mo1": "6 Mo at 2.63 to 2.76 Å, 4 Te (1 at 2.81, 1 at 2.86 and 2 at 2.88 Å) and 1 Ag at 3.21 Å", "Mo2 and Mo3": "6 Mo at 2.63 to 2.76 Å and 4 Te at 2.79 to 2.89 Å", "Te1": "4 Mo (1 at 2.80, 1 at 2.81 and 2 at 2.84 Å)", "Te2": "4 Mo (1 at 2.81, 1 at 2.86 and 2 at 2.89 Å) and 1 Ag at 2.88 Å", "Te3": "4 Mo (1 at 2.79, 1 at 2.87 and 2 at 2.88 Å) and 2 Ag at 3.08 Å"}, "lowest_mixture_of_other_formulas": [{"formula": "Mo3Te4", "space_group": "R-3", "share_of_atoms": 0.808, "formation_energy_eV_per_atom": -0.291, "structure_is_from": "the Materials Project"}, {"formula": "Mo", "share_of_atoms": 0.115}, {"formula": "Ag", "share_of_atoms": 0.077}], "energy_above_that_mixture_meV_per_atom": -8}, "measured": ["Measured at an unlisted temperature: a = 17.450 Å, b = 4.585 Å, c = 9.129 Å and β = 118.75° (Gougeon et al., Journal of Solid State Chemistry, 1987; COD 1509467). The relaxed volume is 1.8% larger. In the measured cell, the relaxed fractional coordinates put every atom within 0.05 Å of its measured place.", "Measured: volume 24.63 Å³/atom (diffraction)."], "structure": {"cell": {"a": 17.676, "b": 4.57, "c": 9.269, "beta": 119.44}, "sites": [["Ag", "2a", 0, 0, 0], ["Mo", "4i", 0.1532, 0, 0.3784], ["Mo", "4i", 0.2841, 0, 0.6861], ["Mo", "4i", 0.3143, 0, 0.4341], ["Te", "4i", 0.1148, 0, 0.6389], ["Te", "4i", 0.1822, 0, 0.1006], ["Te", "4i", 0.46, 0, 0.7498]], "relaxed_in": "r²SCAN+rVV10", "before_relaxation": {"source": "a measured one from the Crystallography Open Database", "space_group": "C2/m", "cell": {"a": 17.45, "b": 4.585, "c": 9.129, "beta": 118.75}, "sites": [["Ag", "2a", 0, 0, 0], ["Mo", "4i", 0.1516, 0, 0.3768], ["Mo", "4i", 0.2844, 0, 0.6898], ["Mo", "4i", 0.3157, 0, 0.4315], ["Te", "4i", 0.1138, 0, 0.642], ["Te", "4i", 0.1836, 0, 0.0987], ["Te", "4i", 0.4604, 0, 0.7474]]}}, "notes_on_the_results": {"notes": ["DFT reaches this structure both by itself and after a learned potential has taken the relaxation's first steps. No distortion of lower symmetry was looked for, except any that an order of spins or orbitals brings, so the crystal may be unstable against one.", "Through its 6 Te, Ag shares faces with 2 Mo, edges with 2 Ag and 4 Mo, and corners with 10 Mo. Through its 4 Te, Mo1 shares a face with 1 Ag, edges with 4 Mo, and corners with 2 Ag and 4 Mo (Mo–Te–Mo 55 to 105°). Through its 4 Te, Mo2 shares edges with 2 Ag and 4 Mo, and corners with 4 Mo (Mo–Te–Mo 56 to 105°). Through its 4 Te, Mo3 shares edges with 4 Mo, and corners with 3 Ag and 4 Mo (Mo–Te–Mo 55 to 107°).", "The strongest bonds, judged by their lengths, form layers, and the shortest contact between those is Te–Te at 3.58 Å.", "No lower state came from starting with parallel spins."]}, "run_times": {"relaxation_and_ground_state": ["r²SCAN+rVV10 single point, 2 runs (13 atoms, 36 k-points, spin-polarised): 21 to 22 s each on 4 vCPUs (AMD EPYC).", "r²SCAN+rVV10 single point, 3 runs (13 atoms, 108 k-points, light settings): from 7 s (spin-polarised) to 16 s on 16 vCPUs, summing to 36 s.", "r²SCAN+rVV10 relaxation, 3 runs (13 atoms): from 12 s (48 k-points, 6 steps) to 32 s (288 k-points, 5 steps) on 16 vCPUs, summing to 66 s.", "r²SCAN+rVV10 single point with band energies (13 atoms, 135 k-points, bands at 225 k-points): 21 s on 16 vCPUs (AMD EPYC).", "r²SCAN+rVV10 single point with density of states (13 atoms, 80 k-points, 640-point k-mesh for the density of states): 13 s on 16 vCPUs (AMD EPYC).", "r²SCAN+rVV10+SOC single point with density of states (13 atoms, 80 k-points, 640-point k-mesh for the density of states): 62 s on 16 vCPUs (AMD EPYC).", "Together these used 56 vCPU-minutes."]}}